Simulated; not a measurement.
{"material": "amorphous Hf₂Si₂O₅N₂", "defect": "S in place of O", "method": "These results are calculated by density functional theory, in the hybrid HSE06 unless a key names another functional. The film is modelled by 6 periodic cells, with no surface, which were chosen from 12 for a low energy, a wide gap and few dangling bonds. First the learned potential PET-MAD-S 1.6 quenched them from the melt at about 70 K/ps, with springs to keep hot anions from pairing. r²SCAN then aged each by keeping whichever of over 100 local disturbances lowered it, and r²SCAN+rVV10 relaxed it to zero stress. Plain r²SCAN then relaxed its atoms once more. Each site is a random O atom of a cell. The film only relaxes about the defect, and isn't melted or annealed with it, so an impurity that was there during growth may be bonded otherwise. Our plane-wave PAW DFT code relaxed each charge at fixed volume and spin, first in r²SCAN (500 eV) from distorted starts and from the neighbouring charges' structures, and then in HSE06 (450 eV) from the best of those, at Γ. Spin–orbit coupling and zero-point motion are left out. Charged cells have Kumagai and Oba's correction, and vertical levels that of Gake et al., both in our own code, with the film's dielectric constants from perturbation theory in r²SCAN, at Γ in one to three of its cells.", "known_error": "In our tests, mostly on vacancies, H and main-group guests in oxides and nitrides, a site's thermodynamic level in HSE06 moved by 0.05 eV in VASP at the same structures (root mean square), by 0.2 in a cell four times as large, and by 0.2 with 60% more starts, which moved a mean of six sites by 0.1. Most hardly moved, and a few by 1 eV or more. Those starts moved HSE06's vertical levels by 0.4 eV, and formation energies in both HSE06 and r²SCAN by 0.2, apart from two sites in Si₃N₄. Where we compared them, HSE06's gaps of such cells lay from about 1.5 eV under measured ones (SiO₂ and AlN) to about 1 over (Nb₂O₅), so whether a level near an edge is in a real film's gap isn't settled.", "check_against_measurements": "We found no measured level of an identified defect in an amorphous nitride. In HSE06, eleven vertical levels in amorphous oxides were 0.9 eV from measured absorption, photoemission and detrapping energies (root mean square), which misses our bar of 0.6, though an absorption also has the attraction that these leave out. The error in a change was 1.2 eV, against 2.1 for predicting none. HSE06's thermodynamic levels in two silicate glasses failed against redox potentials in melts: under 80% of pairs were in order, and changes were worse than predicting none. A melt compensates each charge and these cells don't, and the errors follow the defect's charge, by about 1 eV for each unit.", "definitions": "A level is the Fermi level at which two relaxed charges are equal in energy, whatever barrier lies between them. A vertical level keeps the atoms of its first charge, and has no attraction between electron and hole. Each method's edges are its own highest filled and lowest empty levels of the same cell with nothing added. They can be tail states, and they and the film's own traps can lie on the miscoordinated atoms that a fast quench leaves. U is the level at which a charge gains an electron less that at which it loses one. It is given only at sites where every carrier is on or beside the defect, so its mean needn't be the difference of the mean levels. A carrier counts as spread if under about half of it lies in a sphere of 15 atoms' volume. So small a cell can't hold a shallow, hydrogen-like state. A state with no unpaired electron is spin-restricted. Each method has its own state of each charge, which is the lowest that it found, except that one with a spread carrier has to be 0.7 eV lower to count, and one with a carrier trapped elsewhere 0.5 eV. Charges that weren't tried can be lower, as the film itself can trap further carriers. A bond is any contact within 0.45 Å of the covalent radii's sum that no third atom bridges at over 80°. Formation energies have the Fermi level at the method's own valence edge, and exchange atoms with orthorhombic S₈ and O₂ molecules. They leave out what the glass itself gained, where undoing the defect shows a gain. An atom's spin or share is that in its Voronoi cell.", "charges_tried": ["+2", "+1", "0", "−1"], "site": "2 of 6", "place_angstrom": [2.98, 4.32, 1.33], "bonds_of_the_O_that_was_there_in_r2scan": "Si at 1.60, Hf at 1.99 Å", "the_host_cells_atoms_by_number_of_bonds_in_r2scan": {"Hf": {"5": 5, "6": 8, "7": 7}, "N": {"3": 13, "4": 7}, "O": {"2": 19, "3": 27, "4": 4}, "Si": {"4": 20}}, "structure_before_relaxing_made_from_the_r2scan_host": {"lattice_angstrom": [[11.455, 0.449, -0.121], [0.453, 11.034, -0.232], [-0.119, -0.224, 11.105]], "positions_angstrom": {"Hf1": [3.42, 9.98, 8.93], "Hf2": [8.61, 2.33, 2.65], "Hf3": [7.91, 3.06, 6.14], "Hf4": [0.25, 1.92, 4.17], "Hf5": [-0.2, 7.0, 1.95], "Hf6": [10.84, 3.93, 0.81], "Hf7": [9.55, 0.52, 7.88], "Hf8": [0.76, 9.98, 2.59], "Hf9": [3.11, 8.39, 0.63], "Hf10": [9.37, 10.28, 3.95], "Hf11": [5.69, 11.09, 10.83], "Hf12": [2.98, 0.39, 5.94], "Hf13": [1.41, 6.32, 4.52], "Hf14": [5.5, 1.24, 3.21], "Hf15": [6.29, 0.53, 7.94], "Hf16": [3.27, 5.1, 10.76], "Hf17": [2.29, 0.94, 0.86], "Hf18": [9.76, 4.88, 4.41], "Hf19": [0.36, 7.86, 10.0], "Hf20": [6.05, 4.34, 3.21], "N21": [8.46, 10.96, 8.68], "N22": [3.08, 7.4, 5.21], "N23": [2.16, 9.98, 4.39], "N24": [2.19, 0.65, 9.81], "N25": [6.29, 5.25, 1.44], "N26": [8.78, 5.88, 8.66], "N27": [7.44, 10.06, -0.13], "N28": [10.71, 1.06, 9.57], "N29": [4.09, 0.1, 4.29], "N30": [2.78, 10.25, 1.85], "N31": [2.93, 9.82, 6.92], "N32": [2.13, 4.4, 4.07], "N33": [8.01, 3.86, 4.06], "N34": [10.63, 3.36, 5.56], "N35": [4.58, 7.02, 0.16], "N36": [9.26, 3.08, 7.87], "N37": [-0.98, 0.41, 3.71], "N38": [7.49, 3.8, 10.07], "N39": [7.73, 6.61, -0.03], "N40": [6.3, 3.1, 7.65], "O41": [0.54, 2.04, 8.01], "O42": [11.2, 4.92, 7.79], "O43": [0.82, 2.33, 11.0], "O44": [6.53, 8.11, 1.75], "O45": [3.91, 3.89, 6.26], "O46": [6.66, 2.59, 2.12], "O47": [4.42, 1.39, 6.95], "O48": [11.1, 9.52, 8.19], "O49": [9.49, 1.88, 0.83], "O50": [5.96, 2.63, 5.14], "O51": [1.79, 2.24, 2.57], "O52": [4.78, 4.09, 9.86], "O53": [4.21, 9.72, 10.9], "O54": [8.69, 5.34, 6.08], "O55": [10.85, 6.48, 3.82], "O56": [11.58, 5.56, 1.39], "O57": [7.63, 0.85, 3.7], "O58": [8.05, 1.13, 6.52], "O59": [10.55, 3.53, 2.95], "O60": [0.82, 8.05, 5.99], "O61": [8.17, 8.98, 4.8], "O62": [8.71, 8.35, 9.28], "O63": [10.08, 4.25, 10.18], "O64": [1.64, 4.99, 6.46], "O65": [6.53, 10.06, 6.5], "O66": [4.14, 8.42, 3.0], "O67": [2.09, 8.86, 9.95], "O68": [10.26, 7.17, 10.86], "O69": [8.84, 4.33, 1.4], "O70": [5.84, 1.65, 9.82], "O71": [10.96, 9.1, 3.27], "O72": [1.96, 2.2, 5.59], "O73": [1.64, 7.04, 2.75], "O74": [5.02, 5.92, 3.86], "O75": [0.81, 6.73, 8.41], "O76": [0.7, 11.24, 0.86], "O77": [10.0, 7.54, 6.67], "O78": [10.16, 10.33, -0.39], "O79": [4.31, 3.11, 3.25], "O80": [2.22, 4.58, 9.08], "O81": [7.4, 7.52, 6.89], "O82": [6.23, 10.66, 1.88], "O83": [4.2, 1.37, 1.28], "O84": [5.68, 8.14, 5.05], "O85": [5.38, 10.52, 8.83], "O86": [10.32, 10.22, 5.98], "O87": [8.74, 9.53, 2.18], "O88": [1.95, 6.81, -0.15], "O89": [0.68, 8.61, 1.0], "Si90": [4.51, 7.39, 4.28], "Si91": [2.3, 8.82, 5.71], "Si92": [6.16, 6.86, 0.78], "Si93": [6.97, 8.68, 5.82], "Si94": [10.39, 0.79, 0.0], "Si95": [8.6, 9.83, 9.92], "Si96": [8.82, 6.91, 10.03], "Si97": [7.32, 9.5, 1.47], "Si98": [8.88, 4.2, 9.13], "Si99": [0.72, 1.46, 9.56], "Si100": [10.81, 3.46, 7.26], "Si101": [5.08, 2.83, 6.51], "Si102": [8.71, 6.62, 7.13], "Si103": [3.57, 9.97, 3.29], "Si104": [2.44, 3.81, 5.62], "Si105": [7.65, 4.93, 0.45], "Si106": [1.17, 5.21, 8.08], "Si107": [10.91, 8.87, 6.72], "Si108": [6.04, 3.24, 9.4], "Si109": [2.82, 3.57, 2.73], "S110": [2.98, 4.32, 1.33]}}, "gap_in_hse06_ev": 4.17, "gap_in_r2scan_ev": 3.25, "levels": [{"charges": "+2/+1", "above_valence_edge_in_hse06_ev": 1.6, "below_conduction_edge_in_hse06_ev": 2.57, "above_valence_edge_in_r2scan_ev": 0.77}, {"charges": "+1/0", "above_valence_edge_in_hse06_ev": 0.33, "below_conduction_edge_in_hse06_ev": 3.84, "above_valence_edge_in_r2scan_ev": -0.23}, {"charges": "0/−1", "above_valence_edge_in_hse06_ev": 3.38, "below_conduction_edge_in_hse06_ev": 0.79, "above_valence_edge_in_r2scan_ev": 2.69, "notes_on_hse06": ["Here a carrier lies mainly on the film's atoms beyond the defect's first neighbours at charge −1, in a trap that the film has anyway or that the defect made."]}, {"charges": "+2/0", "above_valence_edge_in_hse06_ev": 0.97, "below_conduction_edge_in_hse06_ev": 3.2, "above_valence_edge_in_r2scan_ev": 0.27}], "vertical_levels": [{"from_charge": "+2", "to_charge": "+1", "above_valence_edge_in_hse06_ev": 3.61, "below_conduction_edge_in_hse06_ev": 0.56}, {"from_charge": "+1", "to_charge": "0", "above_valence_edge_in_hse06_ev": 1.97, "below_conduction_edge_in_hse06_ev": 2.2}], "u_by_charge_in_hse06_ev": {"+1": -1.27}, "states_in_hse06": [{"charge": "+2", "unpaired_electrons": 0, "carriers": "on or beside the defect", "lowest_of_the_charges_tried_at_fermi_levels": "below 0.97 eV", "formation_energy_in_r2scan_ev": 3.76, "correction_included_in_hse06_ev": 0.76, "bonds_of_the_added_S": "O at 1.62, Si at 2.12, Hf at 2.50 Å", "new_bonds_between_anions": ["O56–S110 at 1.62 Å"], "unpaired_electrons_tried_in_either_method": [0, 2], "starts": {"HSE06": 1, "r²SCAN": 14}, "largest_force_ev_per_angstrom": 0.05, "relaxed_positions_of_atoms_that_moved_over_0.15_angstrom": {"Hf16": [3.43, 5.33, 10.4], "N27": [7.4, 9.91, -0.23], "N32": [2.05, 4.28, 4.18], "N35": [4.66, 7.16, 0.01], "O45": [3.81, 3.89, 6.4], "O49": [9.6, 2.0, 0.86], "O50": [5.92, 2.82, 5.16], "O51": [1.8, 2.03, 2.72], "O53": [4.08, 9.86, 10.88], "O55": [10.89, 6.42, 3.69], "O56": [12.2, 5.34, 1.27], "O62": [9.12, 8.32, 9.41], "O68": [10.35, 6.96, 11.02], "O80": [2.37, 4.78, 8.83], "O81": [7.47, 7.62, 7.01], "O84": [5.71, 7.97, 5.16], "Si104": [2.35, 3.76, 5.75], "Si109": [2.73, 3.37, 2.95], "S110": [2.34, 4.61, 1.28]}}, {"charge": "+1", "unpaired_electrons": 1, "carriers": "on or beside the defect", "formation_energy_in_r2scan_ev": 4.52, "correction_included_in_hse06_ev": 0.25, "bonds_of_the_added_S": "Si at 2.08, Hf at 2.44 Å", "atoms_with_most_spin": [{"atom": "S110", "spin": 0.61}, {"atom": "O56", "spin": 0.26, "from_the_added_atom_angstrom": 2.3, "bonds": "Hf at 1.95, Hf at 2.05 Å"}], "other_minima": [{"uncorrected_energy_over_this_in_hse06_ev": 0.1, "unpaired_electrons": 1}], "unpaired_electrons_tried_in_either_method": [1], "starts": {"HSE06": 2, "r²SCAN": 14}, "largest_force_ev_per_angstrom": 0.021, "relaxed_positions_of_atoms_that_moved_over_0.15_angstrom": {"Hf16": [3.48, 5.38, 10.39], "N35": [4.7, 7.22, 0.01], "O51": [1.81, 2.05, 2.73], "O53": [4.1, 9.9, 10.91], "O56": [11.77, 5.49, 1.35], "O80": [2.36, 4.77, 8.86], "O88": [2.04, 6.9, -0.29], "Si109": [2.76, 3.38, 2.94], "S110": [2.56, 4.45, 1.16]}}, {"charge": "0", "unpaired_electrons": 0, "lowest_of_the_charges_tried_at_fermi_levels": "above 0.97 eV and below 3.38 eV", "formation_energy_in_r2scan_ev": 4.29, "bonds_of_the_added_S": "Si at 2.03, Hf at 2.40, Hf at 2.92 Å", "other_minima": [{"uncorrected_energy_over_this_in_hse06_ev": 0.09, "unpaired_electrons": 0}], "unpaired_electrons_tried_in_either_method": [0], "starts": {"HSE06": 2, "r²SCAN": 11}, "largest_force_ev_per_angstrom": 0.042, "relaxed_positions_of_atoms_that_moved_over_0.15_angstrom": {"Hf16": [3.44, 5.32, 10.48], "N35": [4.68, 7.14, 0.1], "O43": [0.61, 2.25, 11.01], "O51": [1.8, 2.05, 2.82], "O52": [4.86, 4.2, 9.67], "O56": [11.41, 5.62, 1.44], "O80": [2.32, 4.72, 8.91], "O88": [2.05, 6.9, -0.27], "Si109": [2.8, 3.41, 2.92], "S110": [2.79, 3.91, 0.95]}}, {"charge": "−1", "unpaired_electrons": 1, "carriers": "some trapped elsewhere in the film", "lowest_of_the_charges_tried_at_fermi_levels": "above 3.38 eV", "formation_energy_in_r2scan_ev": 6.99, "correction_included_in_hse06_ev": 0.03, "bonds_of_the_added_S": "Si at 2.06, Hf at 2.45, Hf at 2.98 Å", "atoms_with_most_spin": [{"atom": "Hf4", "spin": 0.31, "from_the_added_atom_angstrom": 4.4, "bonds": "N at 2.03, O at 2.06, N at 2.06, O at 2.20, O at 2.29 Å"}, {"atom": "Hf12", "spin": 0.29, "from_the_added_atom_angstrom": 6.2, "bonds": "N at 2.05, N at 2.10, O at 2.10, O at 2.13, N at 2.27 Å"}], "unpaired_electrons_tried_in_either_method": [1], "starts": {"HSE06": 3, "r²SCAN": 14}, "largest_force_ev_per_angstrom": 0.026, "relaxed_positions_of_atoms_that_moved_over_0.15_angstrom": {"Hf1": [3.27, 10.16, 8.97], "Hf3": [8.07, 3.1, 6.03], "Hf4": [0.31, 1.99, 4.33], "Hf5": [-0.82, 7.49, 2.11], "Hf6": [10.82, 4.45, 0.95], "Hf8": [0.75, 10.05, 2.74], "Hf9": [3.27, 8.44, 0.59], "Hf10": [9.46, 10.65, 4.39], "Hf12": [2.78, 0.4, 5.79], "Hf15": [6.14, 0.46, 7.96], "Hf16": [3.41, 5.23, 10.55], "Hf17": [2.2, 0.99, 1.02], "Hf18": [9.86, 4.98, 4.23], "Hf19": [0.34, 7.97, 10.14], "N23": [2.23, 9.78, 4.38], "N24": [2.08, 0.82, 9.99], "N28": [10.63, 1.12, 9.69], "N32": [2.12, 4.36, 4.28], "N35": [4.72, 7.05, 0.01], "N40": [6.37, 2.85, 7.61], "O41": [0.47, 2.14, 8.17], "O43": [0.56, 2.42, 11.21], "O45": [4.06, 3.89, 6.31], "O47": [4.41, 1.31, 6.81], "O48": [11.2, 9.59, 8.31], "O49": [9.13, 1.42, 0.89], "O51": [1.89, 2.12, 2.81], "O52": [4.79, 4.05, 9.69], "O55": [10.99, 6.4, 4.86], "O56": [10.27, 5.95, 2.26], "O58": [8.54, 1.16, 6.18], "O59": [10.67, 3.49, 2.82], "O60": [0.94, 8.02, 6.12], "O61": [8.26, 9.08, 4.73], "O63": [10.02, 4.4, 10.25], "O64": [1.82, 5.11, 6.65], "O67": [2.03, 9.05, 10.07], "O69": [8.8, 4.04, 1.26], "O71": [10.81, 9.33, 3.5], "O72": [1.96, 2.34, 5.88], "O73": [1.07, 7.06, 2.91], "O75": [0.72, 6.83, 8.49], "O77": [9.95, 7.67, 6.85], "O78": [10.2, 10.23, -0.52], "O80": [2.13, 4.68, 9.14], "O82": [6.39, 10.59, 1.87], "O84": [5.77, 8.22, 4.85], "O86": [10.49, 10.22, 6.15], "O87": [8.89, 9.07, 1.9], "O88": [2.09, 6.99, -0.2], "O89": [0.45, 8.7, 1.12], "Si97": [7.43, 9.4, 1.37], "Si99": [0.58, 1.6, 9.75], "Si104": [2.52, 3.88, 5.84], "Si107": [11.04, 8.83, 6.89], "Si109": [2.79, 3.51, 2.99], "S110": [2.25, 4.68, 1.38]}}]}